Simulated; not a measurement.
{"material": "A free film of monoclinic (P2₁/c) ZrO2 with (111) faces, 8 layers of cations thick, with its lattice free, bare", "series": ["A free film of monoclinic (P2₁/c) ZrO2 with (111) faces, 8 layers of cations thick, bare. What changes is the strain.", "A free film of monoclinic (P2₁/c) ZrO2 with (111) faces, with its lattice free, bare. What changes is the thickness.", "A free film of a compound in the phase monoclinic (P2₁/c) with (111) faces, 8 layers of cations thick, with its lattice free, bare. What changes is the compound.", "A free film of ZrO2 with faces that come from the fluorite cube's {111}, 8 layers of cations thick, with its lattice free, bare. What changes is the phase and its face."], "method": "Plane-wave PAW DFT in VASP 6.6.1, with static nuclei and a 600 eV cutoff, on a neutral periodic film of Zr32O64 with 14 Å of vacuum and a dipole correction. It was cut from the crystal's r²SCAN+rVV10 structure (indexed on a cell of 5.130, 5.234 and 5.291 Å at 90.0°, 99.1° and 90.0°), with a face of 7.328 × 7.442 Å at 115.0°. Energies are on a 1×2 k-mesh that is shifted off Γ. Levels are on a 2×2 one with Γ, which can miss a band's edge, and so are HSE06's energies, as differences from r²SCAN+rVV10's. One-shot HSE06 is HSE06's energy and levels on r²SCAN+rVV10's orbitals, without self-consistency. There is no vibrational energy, substrate or electrode. It began as the film that was found at that lattice with the help of the learned potential PET-MAD, whose search is in its own record, and r²SCAN+rVV10 then relaxed its atoms and its face's cell, with steps from PET-MAD. Areas are those before that, and its bonds are compared with the crystal's with that strain undone. Every atom was free, with no symmetry. The other functionals' values are single points on that structure and on its crystal's. By our own marks, a film keeps its phase if at most a twentieth of its middle layers' bonds break, as few are new, and as vectors they lie within 0.42 Å of the crystal's on average. A bond that moves by over 1.2 Å counts as broken.", "known_errors": ["r²SCAN+rVV10's bare surface energies, as means over Wulff shapes, against 17 measured on oxides, nearly all by calorimetry on powders: 28% off on average (our mark is 25%), and 7 are too large in size; the changes between them are 79% off (mark 50%), and 37 of 49 go the right way. This missed our marks. The measurements disagree too: monoclinic ZrO2 has 3.45 J/m² by its heat of solution (Radha et al., 2009), and 1.93 by that of adsorbing water (Drazin and Castro, 2015).", "r²SCAN+rVV10's shifts of the outer atoms, against 18 from diffraction on TiO2, Al2O3, MgO and ZnO: 64% off on average (our mark is 40%), and 12 are too large in size; 16 of 18 have the right sign. This missed our marks.", "The crystals' ionisation energies in HSE06, one-shot or self-consistent, against 9 from photoemission on oxides and GaN: 7% off on average (our mark is 10%), and 3 are too large in size; the changes between them are 71% off (mark 50%), and 24 of 27 go the right way. This missed our marks.", "A search with twice the effort, from another seed, found a lower form, by over 0.02 J/m², in 0 of 40 bare films that keep their phase. The largest gain was 0.00 J/m², or 0% of their mean surface energy.", "The records give the forms so found, but a film with no such start may have missed as much.", "In PBEsol, Quantum ESPRESSO's energies for each area differ from VASP's by 1.1% on average, in 82 of our bare films.", "On average over the 319 of our bare ZrO2 films that had both, one-shot HSE06 differs from self-consistent HSE06 by 0.2% in the energy for each area, +0.05 eV (+0.6%) in the ionisation energy and +0.12 eV (+2.4%) in the gap."], "thickness_at_the_crystal's_density_nm": 2.27, "r²SCAN+rVV10_phase": "Of the 140 bonds that its middle has as cut, it has broken 0, and it has made 0 new. As vectors they lie 0.05 Å from the crystal's. The coordination there is 6.7. So it keeps its phase.", "energies": {"about": "The film's energy over that of its crystal, for the area of its two faces, so it's their mean.", "surface_energy_J_per_m2": {"r²SCAN+rVV10": 1.53, "r²SCAN": 1.314, "PBEsol": 1.235, "LDA": 1.432, "one-shot HSE06": 1.192, "spread_as_percent_of_the_main_value": 22}, "the_compound's_usual_phase": "monoclinic (P2₁/c)", "the_film's_energy_over_that_phase's_crystal_meV_per_cation": {"r²SCAN+rVV10": 294.9, "r²SCAN": 253.2, "PBEsol": 238.0, "LDA": 276.1, "one-shot HSE06": 229.8}}, "r²SCAN+rVV10_stress": {"principal_strains_percent": [0.2, -1.5], "energy_gained_by_freeing_the_lattice_meV_per_cation": 6.8}, "levels_eV": {"the_top's_vacuum_over_the_bottom's": {"r²SCAN+rVV10": 0.0, "r²SCAN": 0.0, "PBEsol": 0.0, "LDA": 0.0}, "about_the_edges": "Against the vacuum beside each face. The film's own edges are its last filled and first empty levels, wherever in the film they lie. The crystal's edges are those of the bulk, placed by the mean potential at the middle layers' cations, so they leave out surface states and confinement.", "the_film's_own_edges": {"r²SCAN+rVV10": {"top": {"ionisation_energy": 7.16, "electron_affinity": 3.04}, "bottom": {"ionisation_energy": 7.16, "electron_affinity": 3.04}, "gap": 4.12}, "one-shot HSE06": {"top": {"ionisation_energy": 7.9, "electron_affinity": 2.6}, "bottom": {"ionisation_energy": 7.9, "electron_affinity": 2.6}, "gap": 5.31}}, "the_crystal's_edges": {"r²SCAN+rVV10": {"top": {"ionisation_energy": 7.23, "electron_affinity": 3.08}, "bottom": {"ionisation_energy": 7.23, "electron_affinity": 3.08}, "gap": 4.15}, "one-shot HSE06": {"top": {"ionisation_energy": 7.95, "electron_affinity": 2.64}, "bottom": {"ionisation_energy": 7.95, "electron_affinity": 2.64}, "gap": 5.31}}}, "r²SCAN+rVV10_structure": {"about": "Coordinations are Hoppe's effective ones, with their weighted bond lengths. An anion's charge is Bader's, with its hydrogens'. A face's anions are those down to 1.2 Å under its outer layer of cations.", "space_group_within_0.05_A": "P-1", "its_cut_leaves_two_like_faces": true, "the_crystal": {"coordination": 6.7, "bond_A": 2.143, "bader_charge_e": 2.67, "anions": ["4 O on 3 cations at 2.10 Å, -1.31 e", "4 O on 4 cations at 2.21 Å, -1.36 e"]}, "layers_of_cations_from_the_top": {"coordination": [5.6, 6.7, 6.7, 6.7, 6.7, 6.7, 6.7, 5.6], "bond_A": [2.112, 2.134, 2.136, 2.136, 2.136, 2.135, 2.134, 2.112], "bader_charge_e": [2.63, 2.67, 2.67, 2.67, 2.67, 2.67, 2.67, 2.63]}, "spacings_between_them_A": [2.85, 2.864, 2.863, 2.862, 2.863, 2.864, 2.85], "their_changes_from_the_crystal's_percent": [0.4, 0.9, 0.9, 0.8, 0.9, 0.9, 0.4], "each_face's_anions_and_any_foreign_ones_inside": {"top": ["2 O on 2 cations at 2.00 Å, -1.26 e", "4 O on 3 cations at 2.15 Å, -1.34 e", "2 O on 4 cations at 2.21 Å, -1.35 e"], "bottom": ["2 O on 2 cations at 2.00 Å, -1.26 e", "4 O on 3 cations at 2.15 Å, -1.34 e", "2 O on 4 cations at 2.21 Å, -1.35 e"]}, "cell_A": [[7.247, 0.052, 0.0], [-3.067, 6.708, 0.0], [0.0, 0.0, 36.2]], "fractional_positions": {"O": "0.2451 0.2744 0.8071; 0.8849 0.3760 0.7999; 0.4391 0.9930 0.7979; 0.8659 0.8753 0.7928; 0.0918 0.7005 0.7625; 0.4922 0.5727 0.7613; 0.0309 0.1942 0.7482; 0.6626 0.2925 0.7444; 0.6222 0.9386 0.7293; 0.2586 0.0341 0.7237; 0.8068 0.6689 0.7176; 0.2135 0.5259 0.7123; 0.4472 0.3614 0.6830; 0.8511 0.2121 0.6777; 0.3970 0.8530 0.6721; 0.0468 0.9531 0.6649; 0.9735 0.5911 0.6517; 0.6235 0.6950 0.6452; 0.1716 0.3410 0.6375; 0.5723 0.1869 0.6329; 0.8121 0.0197 0.6042; 0.2131 0.8638 0.5991; 0.7616 0.5130 0.5925; 0.4173 0.6181 0.5852; 0.3337 0.2495 0.5728; 0.9873 0.3534 0.5654; 0.5366 0.0040 0.5594; 0.9369 0.8454 0.5541; 0.1763 0.6788 0.5250; 0.5764 0.5202 0.5198; 0.1251 0.1706 0.5134; 0.7804 0.2756 0.5060; 0.6956 0.9065 0.4939; 0.3511 0.0116 0.4865; 0.8999 0.6619 0.4802; 0.2999 0.5034 0.4750; 0.5393 0.3369 0.4459; 0.9394 0.1783 0.4406; 0.4888 0.8287 0.4345; 0.1425 0.9328 0.4272; 0.0590 0.5642 0.4147; 0.7147 0.6694 0.4075; 0.2629 0.3183 0.4009; 0.6640 0.1627 0.3958; 0.9038 0.9955 0.3671; 0.3048 0.8418 0.3625; 0.8527 0.4876 0.3548; 0.5022 0.5912 0.3484; 0.4298 0.2297 0.3350; 0.0792 0.3296 0.3280; 0.6251 0.9701 0.3222; 0.0291 0.8215 0.3170; 0.2625 0.6569 0.2877; 0.6694 0.5145 0.2825; 0.2176 0.1489 0.2763; 0.8538 0.2443 0.2707; 0.8140 0.8908 0.2556; 0.4453 0.9888 0.2518; 0.9838 0.6102 0.2387; 0.3845 0.4825 0.2375; 0.6103 0.3077 0.2072; 0.0372 0.1904 0.2021; 0.5913 0.8074 0.2001; 0.2309 0.9087 0.1929", "Zr": "0.1808 0.0210 0.7806; 0.7165 0.0810 0.7791; 0.1833 0.4592 0.7740; 0.7737 0.5687 0.7720; 0.5312 0.6725 0.7030; 0.0979 0.7425 0.7000; 0.5654 0.1471 0.6955; 0.1255 0.2148 0.6924; 0.8948 0.3320 0.6225; 0.4587 0.4044 0.6207; 0.9271 0.8032 0.6165; 0.4900 0.8757 0.6147; 0.2596 0.9906 0.5437; 0.8213 0.0613 0.5416; 0.2913 0.4623 0.5375; 0.8540 0.5342 0.5354; 0.6224 0.6480 0.4647; 0.1850 0.7198 0.4625; 0.6546 0.1208 0.4584; 0.2166 0.1919 0.4563; 0.9859 0.3065 0.3853; 0.5492 0.3795 0.3835; 0.0178 0.7782 0.3793; 0.5816 0.8503 0.3775; 0.3509 0.9682 0.3076; 0.9109 0.0357 0.3044; 0.3780 0.4402 0.3000; 0.9448 0.5105 0.2970; 0.7026 0.6148 0.2280; 0.2929 0.7239 0.2260; 0.7598 0.1026 0.2208; 0.2953 0.1621 0.2194"}}, "notes_on_the_results": {"doubts": ["A triplet of the film was tried, and didn't converge."]}, "run_times": ["a crystal's r²SCAN+rVV10 relaxation in VASP, with steps from PET-MAD (12 atoms): 274 s on 16 vCPUs (AMD EPYC).", "a search of the faces with the learned potential PET-MAD, 2 runs (96 atoms): 170 to 406 s each on 16 vCPUs (AMD EPYC, Intel Xeon).", "a film's r²SCAN+rVV10 relaxation in VASP, with steps from PET-MAD, 3 runs (96 atoms): 868 to 2,133 s each on 32 vCPUs (AMD EPYC, Intel Xeon).", "relaxations with the learned potential PET-MAD (96 atoms): 48 s on 8 vCPUs (AMD EPYC).", "a film's single points in VASP, in r²SCAN+rVV10, r²SCAN, PBEsol and the LDA, with Bader's charges by critic2 (96 atoms): 1,891 s on 32 vCPUs (Intel Xeon).", "a film's single point in VASP, as a triplet, with no result: 16,483 s on 32 vCPUs (Intel Xeon).", "a film's one-shot HSE06 single point in VASP, after one in r²SCAN+rVV10 (96 atoms): 2,543 s on 32 vCPUs (AMD EPYC).", "a crystal's single points in VASP, in r²SCAN+rVV10, r²SCAN, PBEsol and the LDA, with Bader's charges by critic2 (12 atoms): 274 s on 8 vCPUs (AMD EPYC).", "a crystal's one-shot HSE06 single point in VASP, after one in r²SCAN+rVV10, 2 runs (12 atoms): 165 to 197 s each on 8 vCPUs (AMD EPYC, Intel Xeon).", "a crystal's single points in VASP, in r²SCAN+rVV10, r²SCAN, PBEsol and the LDA, with Bader's charges by critic2 (12 atoms): 179 s on 16 vCPUs (AMD EPYC)."]}